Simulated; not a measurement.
{"property": "core-level binding energies and their shifts (XPS)", "surface": "Si(100)-(2×1), with one Cl on each dimer atom", "species": "MoO2Cl2 (dichlorodioxomolybdenum), after a reaction on the surface. It has become Cl3MoO2 (with Cl from the slab, bonded to the surface's Si). Within the slab 1 Si–Cl bond opened.", "structure_from": "r²SCAN+rVV10 in our DFT code relaxed it, after a search with a learned potential. That search was for the whole adsorbate and met this product on the way, so other products may lie lower, and the barrier to it wasn't calculated. In that functional it lies at -0.51 eV from the clean slab and the free adsorbate.", "series": ["Core levels of the products of the adsorption of compounds of Mo on Si(100)-(2×1), with one Cl on each dimer atom, changing the ligands", "Core levels of the products of the adsorption of MoO2Cl2 on the Cl-ended (100) faces of Si and Ge, changing the share of Ge", "Core levels of the products of the adsorption of MoO2Cl2 on Si(100), changing how the surface is ended"], "slab": "The slab was cut from the bulk crystal, with 7 atomic layers and an H-capped back. The lowest 2 layers and their H are held. Here its cell has 56 Si, 16 H, 10 Cl, Mo and 2 O in all, on 1.18 nm², which makes 0.85 of the added species per nm².", "definition": "A binding energy is the energy that takes one electron out of that atom's core shell, with the other electrons relaxed and the nuclei held, as in the main line of an X-ray photoelectron spectrum (XPS). It counts from the clean face's vacuum level, with the substrate's own lines held where they are on the clean face, as spectra are aligned in practice. A measured spectrum counts from the sample's Fermi level, and so lies several eV lower, so it's the distances between the lines here, the substrate's included, that compare with one. A shift is this line less the other, so that a positive one is a higher binding energy. Its initial-state part is the change in the depth of the shell's Kohn–Sham level without a hole, and its final-state part is the rest, which is negative where the hole is better screened. Satellites, multiplets and vibrations are left out.", "method": "Plane-wave PAW DFT in VASP 6.6.1, in r²SCAN, HSE06 and PBEsol, all on that one structure, with a cutoff of 450 eV, real-space projectors, Gaussian smearing of 0.05 eV, a shifted 2×2 mesh, and the Coulomb kernel cut off across the vacuum. The PAW files are Si_GW, H, Cl_GW, Mo_sv and O. Each energy is the difference of two self-consistent total energies, with and without the hole (ΔSCF). The hole is spherical and has no spin, and the rest of the core is frozen. The runs have no spin. The electron leaves the slab. Our own classical correction turns the thin slab, with a hole in every cell, into a thick solid with one hole. It treats the hole as a charge in a layered dielectric (after Komsa and Pasquarello, Phys. Rev. Lett. 110, 095505, 2013), whose permittivity is the slab's own answer to a field in r²SCAN. With a hole the bands' fillings are held, with few or no empty bands, so VASP's warnings of too few bands and of their order are expected. The energy is minimised until a step gains under 3 meV, or for at most 16 steps (twice, if those still gain over 30), in PBEsol from the ground state's orbitals, and then in each other functional from the last one's. That aims at the state which grows out of the ground state, though where the hole pulls an empty level down, electrons can drift into it. HSE06 took one point of that mesh, plus r²SCAN's change from there to the whole mesh. Charges are Bader's, from critic2, and count the hole's own. They're only a rough guide to a shift, since a hole makes its atom's basin swell, and the border between two atoms of one element moves easily. So a species' gain of Bader electrons overstates what the hole draws from the slab, most of all where its atom is bonded to the surface. A bond here is a distance within about 0.4 Å of the sum of two covalent radii.", "scale": "", "known_errors": "Our lab check was on bare and ended faces of Si, Ge, diamond and SiC, small organic molecules on Si and Ge, and bare III–V faces. r²SCAN missed 31 measured shifts between two lines of one element in one sample by 0.12 eV on average, or 25% of their mean size (HSE06 by 0.12 eV and PBEsol by 0.14 eV), and by 0.6 at most, and had the right sign in 24 of the 25 of 0.2 eV or more. It missed 6 distances between lines of unlike elements by 0.17 eV on average, or 0.06% (HSE06 by 0.16 eV and PBEsol by 0.24 eV), and by 0.3 at most. In a change of those from one species or surface to another it missed by 0.23 eV, or 25% of the changes' mean size. That met our own marks. It had no case like this one, with such a species on this sort of substrate, so these values' errors may be larger. A transition metal's own line in a compound is less sure: r²SCAN missed 6 measured shifts of Ti, Cr, Fe and Co between gases by 0.45 eV on average, or 18% (HSE06 by 0.30 eV). The scale of Mo is set in a metallic crystal, and carries over to other materials less well. On such scales r²SCAN's binding energies of gases were off from measurements by -0.1 to +0.1 eV for Sn, -1.2 to -0.3 eV for Ti, -1.1 to -0.3 eV for Cr, +0.3 to +0.4 eV for Fe and +0.2 to +0.9 eV for Co (at most 0.3%), and no other element was tested. A distance between such a line and another element's has that error too, and shifts between like compounds should be surer. On the molecules by which we chose the PAW files, r²SCAN's shifts differed on average from those of all-electron PySCF, whose whole core relaxes, by 0.17 eV for Mo (3%; 4 molecules; 0.04 eV in the final-state part alone), 0.03 eV for O (2%; 8 molecules; 0.05 eV in the final-state part alone), 0.09 eV for Cl (3%; 7 molecules; 0.03 eV in the final-state part alone) and 0.18 eV for Si (7%; 6 molecules; 0.11 eV in the final-state part alone). In tests on a few insulators and semiconductors, a line moved by 0.03 eV on average and 0.16 at most with the holes twice as far apart, at the same coverage (21 holes, in PBEsol); by 0.03 eV on average and 0.10 at most with a thicker slab (9 holes, in PBEsol); by 0.01 eV on average and 0.08 at most with a finer k-mesh (15 holes, in PBEsol); by 0.03 eV on average and 0.13 at most with a cutoff of 600 eV and exact projectors (9 holes, in r²SCAN). No shift of a surface species from a free molecule was checked against measurements, and such a one also has the error of the face's vacuum level. The lines are for this coverage, and include the field of the species in the other cells. In three PBEsol tests outside metals, a quarter of the coverage moved a line by 0.14 to 0.37 eV, or 14 to 27% of the species' change to the vacuum level. A line also depends on its structure: bonds 0.02 Å shorter moved one molecule's Hf 4f by 0.22 eV.", "substrate": {"about": "Its own lines are of a hole on one atom near the clean slab's middle, which is only 6 Å under its outermost atoms, moved by their initial-state shifts to the mean of that element's atoms there.", "binding_energy_eV": {"Si 2p3/2": {"r²SCAN": 104.93, "HSE06": 105.07, "PBEsol": 105.01}}, "standard_deviation_of_those_atoms'_levels_in_r²SCAN_eV": {"Si": 0.14}, "electronic_permittivity_in_the_slab's_middle_in_r²SCAN": 11.9, "change_of_the_vacuum_level_from_the_clean_face's_in_r²SCAN_eV": 0.06}, "lines": [{"line": "Mo 3d5/2", "atom": "Mo1", "which_is": "Mo in Cl2MoO2, bonded to 2 O and 2 Cl, and to Cl of the surface", "atoms_like_it_with_itself": 1, "bond_lengths_ang": {"O": [1.65, 1.87], "Cl": [2.29, 2.37], "surface Cl": [2.26]}, "height_over_the_clean_face's_outermost_heavy_atom_ang": 1.1, "doubt": "Its energy was slow to settle, probably as electrons drifted into a level that the hole pulls down. So every functional's value may include some or all of that transfer, and a measured line may be split, or lie higher. The functionals differ by over 1 eV, which is far more than usual.", "binding_energy_eV": {"r²SCAN": 236.95, "HSE06": 237.78, "PBEsol": 236.5}, "shifts": [{"from": "free MoO2Cl2's Mo bonded to 2 O and 2 Cl", "eV": {"r²SCAN": -2.66, "HSE06": -2.49, "PBEsol": -2.64}, "initial-state_part_in_r²SCAN_eV": 0.85, "final-state_part_in_r²SCAN_eV": -3.51}], "in_r²SCAN": {"bader_charge_without_and_with_the_hole_e": [2.44, 2.02], "species'_gain_of_bader_electrons_with_the_hole": 0.93, "correction_for_the_hole's_images_already_included_eV": 2.56}}, {"line": "O 1s", "atom": "O2", "which_is": "O in Cl2MoO2, bonded to Mo, and to Si of the surface", "atoms_like_it_with_itself": 1, "bond_lengths_ang": {"Mo": [1.87], "surface Si": [1.65]}, "height_over_the_clean_face's_outermost_heavy_atom_ang": -0.3, "doubt": "Its energy was slow to settle, probably as electrons drifted into a level that the hole pulls down. So every functional's value may include some or all of that transfer, and a measured line may be split, or lie higher. ", "binding_energy_eV": {"r²SCAN": 536.59, "HSE06": 536.71, "PBEsol": 536.61}, "shifts": [{"from": "free MoO2Cl2's O bonded to Mo", "eV": {"r²SCAN": -1.81, "HSE06": -1.73, "PBEsol": -1.86}, "initial-state_part_in_r²SCAN_eV": 0.15, "final-state_part_in_r²SCAN_eV": -1.96}], "in_r²SCAN": {"bader_charge_without_and_with_the_hole_e": [-1.29, -0.84], "species'_gain_of_bader_electrons_with_the_hole": 0.45, "correction_for_the_hole's_images_already_included_eV": 2.69}}, {"line": "Cl 2p3/2", "atom": "Cl3", "which_is": "Cl in Cl2MoO2, bonded to Mo", "atoms_like_it_with_itself": 2, "bond_lengths_ang": {"Mo": [2.29]}, "height_over_the_clean_face's_outermost_heavy_atom_ang": 2.3, "doubt": "Its energy was slow to settle, probably as electrons drifted into a level that the hole pulls down. So every functional's value may include some or all of that transfer, and a measured line may be split, or lie higher. ", "binding_energy_eV": {"r²SCAN": 203.74, "HSE06": 203.94, "PBEsol": 203.72}, "shifts": [{"from": "free MoO2Cl2's Cl bonded to Mo", "eV": {"r²SCAN": -2.8, "HSE06": -2.65, "PBEsol": -2.85}, "initial-state_part_in_r²SCAN_eV": -0.5, "final-state_part_in_r²SCAN_eV": -2.3}], "in_r²SCAN": {"bader_charge_without_and_with_the_hole_e": [-0.45, 0.1], "species'_gain_of_bader_electrons_with_the_hole": 0.48, "range_of_the_like_atoms'_initial-state_shifts_from_this_one_eV": [0.0, 0.09], "correction_for_the_hole's_images_already_included_eV": 2.93}}, {"line": "O 1s", "atom": "O4", "which_is": "O in Cl2MoO2, bonded to Mo", "atoms_like_it_with_itself": 1, "bond_lengths_ang": {"Mo": [1.65]}, "height_over_the_clean_face's_outermost_heavy_atom_ang": 1.5, "doubt": "Its energy was slow to settle, probably as electrons drifted into a level that the hole pulls down. So every functional's value may include some or all of that transfer, and a measured line may be split, or lie higher. ", "binding_energy_eV": {"r²SCAN": 536.78, "HSE06": 537.03, "PBEsol": 536.74}, "shifts": [{"from": "free MoO2Cl2's O bonded to Mo", "eV": {"r²SCAN": -1.61, "HSE06": -1.41, "PBEsol": -1.72}, "initial-state_part_in_r²SCAN_eV": 0.84, "final-state_part_in_r²SCAN_eV": -2.45}], "in_r²SCAN": {"bader_charge_without_and_with_the_hole_e": [-0.67, -0.48], "species'_gain_of_bader_electrons_with_the_hole": 0.59, "correction_for_the_hole's_images_already_included_eV": 2.79}}, {"line": "Si 2p3/2", "atom": "Si5", "which_is": "surface Si bonded to 3 Si, and to O of the species", "atoms_like_it_with_itself": 1, "bond_lengths_ang": {"Si": [2.36, 2.36, 2.4], "species O": [1.65]}, "height_over_the_clean_face's_outermost_heavy_atom_ang": -2.0, "binding_energy_eV": {"r²SCAN": 105.75, "HSE06": 105.92, "PBEsol": 105.74}, "shifts": [{"from": "the substrate's own line", "eV": {"r²SCAN": 0.83, "HSE06": 0.85, "PBEsol": 0.73}, "initial-state_part_in_r²SCAN_eV": 0.57, "final-state_part_in_r²SCAN_eV": 0.26}], "in_r²SCAN": {"bader_charge_without_and_with_the_hole_e": [0.8, -0.2], "correction_for_the_hole's_images_already_included_eV": 2.61}}, {"line": "Cl 2p3/2", "atom": "Cl6", "which_is": "surface Cl bonded to Mo of the species", "atoms_like_it_with_itself": 1, "bond_lengths_ang": {"species Mo": [2.26]}, "height_over_the_clean_face's_outermost_heavy_atom_ang": 2.4, "doubt": "Its energy was slow to settle, probably as electrons drifted into a level that the hole pulls down. So every functional's value may include some or all of that transfer, and a measured line may be split, or lie higher. ", "binding_energy_eV": {"r²SCAN": 204.1, "HSE06": 204.3, "PBEsol": 204.07}, "in_r²SCAN": {"bader_charge_without_and_with_the_hole_e": [-0.42, 0.12], "correction_for_the_hole's_images_already_included_eV": 2.95}}], "agreement_of_the_functionals": {"shifts_whose_sign_they_agree_on": 5, "shifts_whose_sign_they_disagree_on": 0, "their_mean_span": "0.19 eV, or 10% of the shifts' mean size"}, "clean_face's_top_atoms'_binding_energies_in_r²SCAN_eV": ["Cl bonded to Si, 0.0 Å deep: 204.56", "Si bonded to Cl and 3 Si, 1.9 Å deep: 105.80", "Si bonded to 4 Si, 3.2 Å deep: 104.85"], "structure": {"about": "In Å, with z along the outward normal. The atoms with lines are numbered, and the rest of the species and the slab's nearest atoms follow.", "cell_ang": [[10.872, 0.0, 0.0], [0.0, 10.872, 0.0], [0.0, 0.0, 24.0]], "atoms": ["Mo1 0.00 0.00 0.00", "O2 -0.35 1.16 -1.43", "Cl3 -0.22 -1.91 1.25", "O4 1.52 0.47 0.43", "Si5 -0.61 1.40 -3.04", "Cl6 -1.46 1.09 1.34", "Cl 0.22 -1.52 -1.80", "Si 1.24 2.24 -4.24", "Si -1.48 -0.47 -4.19", "Si -2.32 3.10 -3.06", "Si 1.40 -3.32 -4.14", "Cl 3.25 -2.07 -0.95", "Cl -3.03 -1.79 -1.01", "Cl -0.04 -4.83 -1.03", "Si 3.29 -2.46 -2.98", "Cl -2.81 3.55 -1.12", "Si -0.05 3.53 -5.72", "Si -2.77 0.81 -5.72", "Cl 2.65 3.46 -1.10"]}, "run_times": ["the ground state of a slab in VASP, in PBEsol and then r²SCAN, with its answer to a field (85 atoms): 529 s on 16 vCPUs (Intel Xeon).", "the ground state of a slab in VASP, in PBEsol and then r²SCAN and then HSE06 (85 atoms): 752 s on 16 vCPUs (AMD EPYC).", "a core hole of a slab in VASP, in PBEsol and then r²SCAN, 6 runs (85 atoms): 258 to 402 s each on 16 vCPUs (AMD EPYC, Intel Xeon).", "a core hole of a slab in VASP, in PBEsol and then r²SCAN and then HSE06, 6 runs (85 atoms): 440 to 632 s each on 16 vCPUs (AMD EPYC, Intel Xeon).", "a core hole of a slab in VASP, in r²SCAN, 2 runs (85 atoms): 478 to 488 s each on 16 vCPUs (AMD EPYC, Intel Xeon).", "a core hole of a slab in VASP, in r²SCAN and then HSE06, 2 runs (85 atoms): 592 to 1,139 s each on 16 vCPUs (AMD EPYC)."]}